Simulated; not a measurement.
{"formula": "SrEuTiO4", "space_group": "I4mm", "property": "refractive index and optical absorption", "method": {"name": "r²SCAN by independent particles, moved to HSE06's gap, without excitons, local fields, phonons or spin–orbit coupling", "program": "dft", "known_error": "We have no test on magnets, and in our tests on 54 other crystals with direct gaps over 1.2 eV, it missed the refractive index measured below the gap by 3% on average."}, "notes": ["The onsets share the error of HSE06's gap. In our tests on three rock-salt chalcogenides of divalent europium, HSE06's gap was 1 to 1.5 eV narrower than the measured one, and we have no test on its other compounds.", "The remaining notes are on the crystal's structure and ground state.", "r²SCAN can make the volume of a compound of divalent Eu 5% too small.", "r²SCAN puts europium's filled 4f states too high, so the real gap may be much wider than r²SCAN's.", "r²SCAN can choose the wrong magnetic order, or give one to a crystal that really has none."], "caution": "Some of these results are doubtful; see the notes after them.", "values": {"refractive_index_at_long_wavelengths": 3.24, "electronic_permittivity": 10.5, "refractive_index_at_589_nm": 1.52, "refractive_index_at_589_nm_by_polarisation": {"across c": 1.32, "along c": 1.87}, "birefringence_at_long_wavelengths": 0.89, "birefringence_at_589_nm": 0.548, "abbe_number": null, "onset_of_direct_absorption_at_1_per_μm_eV": 0.83, "onset_above_band_gap_eV": 0.14, "onset_of_direct_absorption_at_10_per_μm_eV": 0.89, "direct_absorption_at_589_nm_per_μm": 8.1, "efficiency_of_an_ideal_solar_cell_0.5_μm_thick_by_direct_absorption_percent": 19.7}, "structure": {"cell": {"a": 3.887, "c": 12.443}, "sites": [["Sr", "2a", 0, 0, 0], ["Eu", "2a", 0, 0, 0.2885], ["Ti", "2a", 0, 0, 0.6454], ["O", "2a", 0, 0, 0.4841], ["O", "2a", 0, 0, 0.8057], ["O", "4b", 0, 0.5, 0.1475]], "relaxed_in": "r²SCAN", "starting_structure": "a calculated one, made by putting other elements into a structure from the Materials Project or the Crystallography Open Database and relaxing it with the learned potential PET-OMat"}, "ground_state": {"method": "r²SCAN", "program": "dft", "energy_above_hull_meV_per_atom": 0, "magnetic_order": "antiferromagnetic"}, "notes_on_the_results": {"notes": ["Every transition is moved up by 0.58 eV, which makes the least direct gap 0.78 eV, as in HSE06. The band gap in HSE06 is 0.68 eV, and without phonons nothing is absorbed between the two.", "The transition across r²SCAN's least direct gap is forbidden or nearly so: its Kane energy 2|p|²/m is under 0.01 eV. No transition at that point up to 3.0 eV higher has a mean Kane energy of 1 eV.", "The polarisations' onsets lie close together: their spread, from where one reaches 1 per μm to where all do, is 0.06 eV.", "Up to 8 eV, the mean ε₂, smoothed by 0.1 eV, has peaks of 22 at 1.0 eV, 5.6 at 5.1 eV and 4.4 at 7.2 eV.", "Light of 589 nm lies above the direct gap, so the index there is the real part of a complex one, which we haven't tested and which can change fast with the wavelength. The mean index rises by 0.3956 from 656 to 486 nm, for an Abbe number of 1.3, which doesn't count, since the crystal absorbs at or near those wavelengths.", "Sunlight (AM1.5G) offers 61.0 mA/cm² above the band gap of 0.68 eV, of which a film 500 nm thick on a mirror, with no reflection at its front, absorbs 52.7 by direct transitions. With only the radiative loss of a perfect absorber with that gap, a film's efficiency would be 19.7%. That is as uncertain as the absorption near the edge.", "The shift exceeds the gap that it corrects, so the strength of the absorption near the edge is uncertain. Where that absorption is strong, the index is uncertain too, even at long wavelengths. In a magnet one shift for all transitions is crude, and those within an ion's own shell, which colour many such crystals, are missing. r²SCAN misplaces the f levels of Eu, so the transitions from or to them are unreliable."]}, "run_times": {"this_property": ["HSE06 single point with band energies, 2 runs (14 atoms, 36 k-points, spin-polarised): 19 s (bands at 3 k-points) and 55 s (bands at 4 k-points) on 16 vCPUs.", "PBEsol+U single point (14 atoms, 3×3×3 k-mesh, spin-polarised): 11 s on 4 vCPUs (Intel Xeon).", "HSE06 single point (14 atoms, 36 k-points, spin-polarised): 29 s on 16 vCPUs (Intel Xeon).", "r²SCAN single point with independent-particle optics (14 atoms, 512 k-points, 256-point k-mesh for the optics, 149 bands, k·p interpolation between the k-points, spin-polarised): 2.4 min on 16 vCPUs (Intel Xeon).", "r²SCAN single point with independent-particle optics (14 atoms, 512 k-points, 1 k-point for the optics, 61 empty bands, spin-polarised): 3.3 min on 16 vCPUs (Intel Xeon).", "Together these used 2.0 vCPU-hours."]}}